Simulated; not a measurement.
{"formula": "CaAl2SiO6", "space_group": "C2/c", "property": "relaxed structure and formation energy", "method": {"name": "r²SCAN", "program": "dft", "known_error": "On oxides and halides in our tests, it missed measured formation enthalpies by 0.07 eV per atom and volumes by 1% on average. Its competing phases and elements may have used any of our builds. Put on one zero, their energies agreed within 0.13 meV per atom in nine of ten, but about one magnetic run in fifty ended in another state."}, "notes": ["A learned potential took the relaxation's first steps, and DFT finished it. No distortion of lower symmetry was looked for, except any that an order of spins or orbitals brings, so the crystal may be unstable against one.", "The hull is built from a list of measured and predicted phases of these elements, in the same method. Most of those were relaxed by a learned potential and then loosely by DFT, which in a few left the potential's cell as it was.", "A label such as O1 counts that element's sites, in the structure's order.", "The formation energy is relative to fcc Ca, fcc Al, diamond Si and O₂ molecules.", "The gap in r²SCAN is typically 20 to 30% too narrow, by our tests."], "values": {"formation_energy_eV_per_atom": -3.237, "energy_above_hull_meV_per_atom": 74, "cohesive_energy_eV_per_atom": 6.33, "band_gap_eV": 5.03, "gap_is_direct": false, "least_direct_gap_eV": 5.33, "density_g_per_cm3": 2.68, "volume_Å3_per_atom": 13.53, "magnetic_order": "none", "dimensions_of_bonding": 3, "is_polar": false, "nearest_neighbours_Å": {"Si–O": 1.61, "Al–O": 1.74, "Ca–O": 2.3}, "neighbours": {"Ca": "6 O (2 at 2.30, 2 at 2.45 and 2 at 2.47 Å)", "Al": "4 O (1 at 1.74, 2 at 1.76 and 1 at 1.77 Å) [AlO₄ tetrahedron, angles 97 to 123°]", "Si": "4 O (2 at 1.61 and 2 at 1.62 Å) [SiO₄ tetrahedron, angles 102 to 120°]", "O1": "1 Si at 1.62 Å, 1 Al at 1.77 Å (Si–O–Al 134°) and 1 Ca at 2.47 Å", "O2": "1 Si at 1.61 Å, 1 Al at 1.76 Å (Si–O–Al 156°) and 1 Ca at 2.30 Å", "O3": "2 Al at 1.74 and 1.76 Å (134° apart) and 1 Ca at 2.45 Å"}, "shortest_distances_of_other_pairs_Å": {"Ca–Si": 3.0, "Al–Si": 3.11, "Ca–Al": 3.14, "Al–Al": 3.23}, "lowest_mixture_of_other_formulas": [{"formula": "Ca3Al2Si3O12", "space_group": "Ia-3d", "share_of_atoms": 0.667, "formation_energy_eV_per_atom": -3.313, "structure_is_from": "the Materials Project"}, {"formula": "Al2O3", "space_group": "R-3c", "share_of_atoms": 0.333, "formation_energy_eV_per_atom": -3.308, "structure_is_from": "the Materials Project"}], "energy_above_that_mixture_meV_per_atom": 74}, "measured": ["Measured: density 3.438 g/cm³ (Ca-Tschermaks, C-centered clinopyroxene, from unit cell).", "Measured: density 3.36 g/cm³ (pyroxene).", "Measured: density 3.435 g/cm³ (diopside type, 298 K, X-ray).", "Measured: formation enthalpy -3296.6 kJ/mol (Ca-Tschermak, 298 K, calorimetry).", "Measured: formation enthalpy -3298.2 kJ/mol (Ca-Al pyroxene, 298 K).", "Measured: formation enthalpy -3296.6 kJ/mol, or -3.4167 eV/atom (Ca-Tschermak, 298 K, calorimetry)."], "structure": {"cell": {"a": 10.605, "b": 10.249, "c": 5.801, "beta": 120.87}, "sites": [["Ca", "4e", 0, 0.2139, 0.25], ["Al", "8f", 0.2342, 0.0698, 0.7743], ["Si", "4e", 0, 0.7119, 0.25], ["O", "8f", 0.0859, 0.3675, 0.0312], ["O", "8f", 0.1131, 0.2003, 0.7092], ["O", "8f", 0.1963, 0.0509, 0.4423]], "relaxed_in": "r²SCAN", "before_relaxation": {"source": "a calculated one from the Alexandria database", "space_group": "C2/c", "cell": {"a": 10.675, "b": 10.466, "c": 5.838, "beta": 120.32}, "sites": [["Ca", "4e", 0, 0.2057, 0.25], ["Al", "8f", 0.2361, 0.0711, 0.7796], ["Si", "4e", 0, 0.7138, 0.25], ["O", "8f", 0.086, 0.3637, 0.0316], ["O", "8f", 0.1127, 0.1992, 0.7064], ["O", "8f", 0.1975, 0.0472, 0.4488]]}}, "notes_on_the_results": {"notes": ["Through its 6 O, Ca shares edges with 2 Al and 2 Si, and corners with 4 Al. Through its 4 O, Al shares an edge with 1 Ca, and corners with 2 Ca, 2 Al (Al–O–Al 134°) and 2 Si. Through its 4 O, Si shares edges with 2 Ca, and corners with 4 Al.", "Another structure of this formula, one from the Materials Project in space group C2, lies 54 meV per atom below the crystal. That structure has a formation energy of −3.291 eV per atom and 10.5 Å³ per atom, and is listed with 20 atoms in its primitive cell. On its own mesh of k-points, that structure's gap is 5.5 eV in r²SCAN. The Materials Project or the COD lists a sample in that space group.", "No moments survive from a start with parallel spins.", "The band gap is indirect, from the zone-boundary point k = (0, 1, 0) to Γ. The least direct gap lies at Γ. Here k is in the reciprocal axes of the conventional cell."]}, "run_times": {"relaxation_and_ground_state": ["The learned potential PET-MAD, first guess at the structure, which DFT may not use (20 atoms): 10 s on 4 vCPUs (AMD EPYC).", "r²SCAN single point (20 atoms, 36 k-points, spin-polarised): 16 s on 4 vCPUs (Intel Xeon).", "r²SCAN single point (20 atoms, 144 k-points): 10 s on 16 vCPUs (Intel Xeon).", "r²SCAN relaxation (20 atoms, 36 k-points, 6 steps): 7 s on 16 vCPUs (Intel Xeon).", "r²SCAN single point with band energies (20 atoms, 36 k-points, bands at 64 k-points): 7 s on 16 vCPUs (Intel Xeon).", "r²SCAN single point with band energies (20 atoms, 36 k-points, bands at 10 k-points): 8 s on 4 vCPUs (Intel Xeon).", "Together these used 8.7 vCPU-minutes."]}}